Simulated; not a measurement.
{"fragment": "CH3CH2CH2CH", "formula": "C4H8", "face": "η₂-CuAl(001)", "about": "Part of a network of reactions for the thermal atomic layer deposition of CuAl on itself. The slab was cut from the crystal at rev-vdW-DF2's lattice (a = 12.064, b = 4.085, c = 6.914 Å), and is 11.3 Å thick, with its lowest 70% of atoms held and Al and Cu outermost. That cell is monoclinic, with β = 124.9°. In rev-vdW-DF2 it had the lowest surface energy of 43 endings of 6 low-index faces that aren't polar, each in its smallest cell, at chemical potentials midway between those of the film's equilibria with its two neighbouring solids. In rev-vdW-DF2's tests of this slab with Cl, CO and an adatom, a finer k-mesh than the energies' moved an energy of adsorption by up to 0.02 eV (1.6%), a wider cell (where the site was the same) by 0.01 eV (1.1%), and more held layers by 0.05 eV (3.6%), where the percentages are of those energies' mean size. The film is taken to be this form of the crystal, though it may grow in another, or be amorphous.", "method": "Plane-wave PAW DFT. rev-vdW-DF2 made the structures and vibrations, from starts that learned potentials proposed, and r²SCAN+rVV10, optB88-vdW and RPBE are single points on those structures. optB88-vdW is close kin to rev-vdW-DF2, so their agreement shows little, and RPBE has no dispersion, so it binds large fragments too weakly. A star marks what is adsorbed. Each fragment is alone in its cell on a clean face, where a film that grows is crowded and rough. Energies are electronic, with no zero-point energy unless they say so. The slab is Al60Cu55, with its lowest 80 atoms held, in a cell of 1.23 nm² by 30 Å, with a dipole correction. Its k-mesh is 2×2 shifted for structures and 3×3 shifted for energies, which are extrapolated from a Gaussian smearing of 0.2 eV. Each energy had a search for lower electronic states. rev-vdW-DF2's also tested for a magnet, and the other methods have spin only where it found one. Free molecules and solids were relaxed in rev-vdW-DF2 too, in cells and meshes of their own, and each method has one cutoff for them and the slab. Atoms count as bonded within 1.22 times the sum of their covalent radii plus 0.1 Å, and hollows of different stacking aren't told apart. Wavenumbers are with the slab held still, so by the reduced mass the stretch of a bond to one of its atoms is too low, by up to about half where that atom is much the lighter.", "search": "The learned potential PET-MAD relaxed 112 starts, which were made by docking it at random sites. It then tried 64 changes to the lowest. Another learned potential relaxed 144 more starts. DFT relaxed 5 of the proposed structures.", "known_errors": ["Against 9 binding energies of H, O and small molecules on Ru, Rh and Ir, derived from measurements, the mean absolute error was 0.33 eV (29% of the mean size) in rev-vdW-DF2, 0.49 (43%) in r²SCAN+rVV10, 0.33 (29%) in optB88-vdW and 0.29 (25%) in RPBE. In rev-vdW-DF2, all of them were too strong. RPBE's error is mostly that of NH₃ and two alkanes, which it binds too weakly or not at all. In rev-vdW-DF2, 7 differences between them of over 0.2 eV (0.61 on average) were 25% off, and 100% had the right sign. So rev-vdW-DF2 missed our pass mark (0.2 eV and 25%, with differences under 50% off and 85% right in sign). Trends between faces are barely tested. No measured case had a halogen, a precursor or a large ligand, or was on Mo or a compound.", "A random 75 early fragments were searched again, about three times as hard and from another seed. In rev-vdW-DF2 that found a state over 0.1 eV lower (3% of a mean formation energy) in 6 of them, by at most 0.8 eV. The larger ones among them had had about 50 to 65 starts on PET-MAD, where later ones have 112."], "first_starts_that_became_something_else_on_PET-MAD": {"CH3CH2CHCH2*": 2, "cyclo[CH(CH3)CH2CH2]*": 1}, "formation_energy_eV": {"reaction": "4 CH4(g) → CH3CH2CH2CH* + 4 H2(g)", "rev-vdW-DF2": 2.48, "r²SCAN+rVV10": 2.97, "optB88-vdW": 2.33, "RPBE": 3.55, "range": "1.22 eV, 43% of their mean size (0.64 eV without RPBE)", "signs": "agree"}, "in_rev-vdW-DF2": {"bonded": "C to 2 Al", "bonds_to_the_slab_Å": {"C1–Al(s)": [2.05, 2.06]}, "own_bonds_Å": {"C1–C3": 1.52, "C3–C6": 1.53, "C6–C9": 1.53}, "bader_charge_e": -1.3, "bader_charges_e": {"C1": -1.23, "C3": 0.05, "C6": 0.05, "C9": 0.03}, "work_function_eV": {"clean": 4.09, "with_it": 4.14}, "largest_move_of_a_slab_atom_Å": 0.69, "wavenumbers_cm-1": "37 58 88 133 199 220 244 382 425 548 711 776 829 864 984 995 1037 1073 1156 1226 1254 1273 1312 1361 1388 1427 1447 1451 2750 2880 2892 2898 2933 2937 2990 3004", "structure_Å": "C1 0.00 0.00 1.67; H2 0.36 -0.90 2.22; C3 -0.50 1.06 2.65; H4 -0.98 1.89 2.08; H5 -1.30 0.65 3.29; C6 0.58 1.68 3.54; H7 1.38 2.10 2.89; H8 1.06 0.88 4.13; C9 0.04 2.77 4.46; H10 -0.41 3.59 3.87; H11 -0.74 2.38 5.13; H12 0.83 3.21 5.08; Al(s) 1.41 0.60 0.30; Al(s) -1.36 -0.69 0.31"}, "run_times": ["a search for a fragment's poses with the learned potential PET-MAD (127 atoms): 1,036 s on 16 vCPUs (Intel Xeon).", "relaxations with a learned potential, and not DFT (127 atoms): 39 s on one shared H100.", "rev-vdW-DF2 relaxation of a slab, 6 runs (115 to 127 atoms): 109 to 493 s each on 16 vCPUs (AMD EPYC, Intel Xeon).", "rev-vdW-DF2 single point on a slab, with a search for lower electronic states, 3 runs (115 to 127 atoms): 36 to 816 s each on 16 vCPUs (AMD EPYC, Intel Xeon).", "r²SCAN+rVV10 single point on a slab, with a search for lower electronic states, 2 runs (115 to 127 atoms): 228 to 329 s each on 16 vCPUs (AMD EPYC, Intel Xeon).", "optB88-vdW single point on a slab, with a search for lower electronic states, 2 runs (115 to 127 atoms): 70 to 135 s each on 16 vCPUs (AMD EPYC, Intel Xeon).", "RPBE single point on a slab, with a search for lower electronic states, 2 runs (115 to 127 atoms): 65 to 85 s each on 16 vCPUs (AMD EPYC, Intel Xeon).", "rev-vdW-DF2 force constants of an adsorbate by finite differences in the DFT code, 2 runs (127 atoms): 1,608 to 1,882 s each on 16 vCPUs (AMD EPYC, Intel Xeon)."]}